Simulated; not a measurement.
{"formula": "GeAsSe", "space_group": "Pnna", "property": "band gap", "method": {"name": "HSE06, without phonons or spin–orbit coupling, but for the values that name the coupling", "program": "dft", "known_error": "In our tests on 150 semiconductors to which it gave 1 to 4 eV, HSE06 missed the measured gap by 0.3 eV on average, and was up to about 1 eV too narrow in ionic ones."}, "notes": ["HSE06's band edges were sought on its k-mesh, at points where the ground state's bands lie at or near their edges, and where its own levels pointed to a narrower gap. So a place that symmetry doesn't fix is usually taken from those bands, and is only rough.", "Coordinates of k are in the reciprocal axes of the conventional cell."], "values": {"band_gap_eV": 2.27, "gap_type": "indirect", "valence_top_at": "near k = (0.29, 0, 0)", "conduction_bottom_at": "near k = (0.26, 0.35, 0.5)", "least_direct_gap_eV": 2.37, "least_direct_gap_at": "near k = (0.3, 0.35, 0.5)", "band_gap_with_spin_orbit_eV": 2.25}, "structure": {"cell": {"a": 5.085, "b": 10.188, "c": 11.907}, "sites": [["Ge", "4c", 0.25, 0, 0.2343], ["Ge", "4d", 0.7052, 0.25, 0.25], ["As", "8e", 0.0785, 0.5855, 0.8688], ["Se", "8e", 0.0716, 0.6566, 0.39]], "relaxed_in": "r²SCAN+rVV10", "starting_structure": "a measured one from the Crystallography Open Database"}, "ground_state": {"method": "r²SCAN+rVV10", "program": "dft", "energy_above_hull_meV_per_atom": 0, "band_gap_eV": 1.81, "magnetic_order": "none"}, "notes_on_the_results": {"notes": ["The gap with spin–orbit coupling is HSE06's, less the 0.02 eV that the coupling takes from the gap in r²SCAN on this structure."]}, "run_times": {"this_property": ["HSE06 single point with band energies (24 atoms, 20 k-points, bands at 6 k-points): 6.1 min on 32 vCPUs (AMD EPYC).", "r²SCAN single point (24 atoms, 16 k-points): 14 s on 4 vCPUs (AMD EPYC).", "r²SCAN single point (24 atoms, 72 k-points): 11 s on 16 vCPUs (AMD EPYC).", "r²SCAN single point with band energies, 3 runs (24 atoms, 16 k-points): from 17 s (bands at 38 k-points) to 23 s (bands at 52 k-points) on 16 vCPUs (AMD EPYC), summing to 57 s.", "r²SCAN+SOC single point with band energies (24 atoms, 16 k-points, with a search for the band edges): 47 min on 16 vCPUs (AMD EPYC).", "Together these used 16 vCPU-hours.", "Of these, the runs added for a study of the band edges with spin–orbit coupling used 13 vCPU-hours."]}}